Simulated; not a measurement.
{"formula": "Fe2OsBr8", "space_group": "C2/m", "property": "effective masses", "method": {"name": "r²SCAN+U+rVV10 without spin–orbit coupling or phonons, as the bare bands' conductivity masses, averaged over each edge's carriers at 300 K", "program": "The DFT code and BoltzTraP2 26.3.1"}, "notes": ["A carrier's mass is the harmonic mean over directions.", "The distance to the next band is the least at one k-point, among the states within 0.1 eV of the edge.", "A density-of-states mass is that of one band with both spins which would hold as many carriers.", "Spin–orbit coupling on its heavy atoms can change the masses markedly.", "The moments are held in their order, which a real crystal may have lost at 300 K. Another order, even of nearly the same energy, can halve or double a heavy mass.", "These masses can depend strongly on the U, and with the same U two codes differed by a quarter in one of our tests. Real carriers in such a crystal may hop as small polarons, which are left out.", "Coordinates of k are in the reciprocal axes of the conventional cell.", "The remaining notes are on the crystal's structure and ground state.", "The magnetic orders were compared without spin–orbit coupling, which is strong on Os, and can change which is lowest.", "r²SCAN+U+rVV10 can choose the wrong magnetic order, or give one to a crystal that really has none."], "caution": "Some of these results are doubtful; see the notes after them.", "structure": {"cell": {"a": 13.604, "b": 7.296, "c": 6.464, "beta": 90.51}, "sites": [["Fe", "4i", 0.1634, 0, 0.4433], ["Os", "2a", 0, 0, 0], ["Br", "4i", 0.1627, 0, 0.8287], ["Br", "4i", 0.3275, 0, 0.3342], ["Br", "8j", 0.064, 0.2359, 0.2457]], "relaxed_in": "r²SCAN+U+rVV10 (U = 2.5 eV on Fe)", "starting_structure": "a calculated one from the Alexandria database"}, "values": {"electron_mass_mₑ": 5.7, "electron_masses_by_direction_mₑ": {"at 6° from the normal to the ab plane": 2.5, "at 6° from a": 15, "along b": 17}, "electron_density_of_states_mass_mₑ": 4.5, "effective_density_of_conduction_states_at_300_K_per_cm3": 2.4e+20, "conduction_bottom_at": "zone-boundary point k = (1, 0, 0)", "distance_to_the_next_conduction_band_of_its_spin_eV": 0.16, "distance_to_the_conduction_bottom_of_the_other_spin_eV": 1.49, "hole_mass_mₑ": 3.8, "hole_masses_by_direction_mₑ": {"normal to the ab plane": 2.8, "along b": 2.8, "along a": 15}, "hole_density_of_states_mass_mₑ": 6.0, "effective_density_of_valence_states_at_300_K_per_cm3": 3.7e+20, "valence_top_at": "near k = (0.46, 0.49, 0.27)", "distance_to_the_next_valence_band_of_its_spin_eV": 0.43, "distance_to_the_valence_top_of_the_other_spin_eV": 0.36}, "ground_state": {"method": "r²SCAN+U+rVV10", "program": "dft", "energy_above_hull_meV_per_atom": 103, "magnetic_order": "ferrimagnetic"}, "notes_on_the_results": {"notes": ["HSE06 puts the conduction bottom at Γ, so the electrons' masses may differ from these.", "HSE06 puts the valence top at zone-boundary point k = (0.5, 0.5, 0), so the holes' masses may differ from these.", "The gap of these bands, 0.42 eV, is well under HSE06's, 1.24, but HSE06 can overstate the gaps of such compounds, so either may be the nearer.", "The real crystal may be a metal, without these band edges.", "The remaining notes are on the crystal's structure and ground state.", "The crystal's relaxation moved far from the starting structure.", "The crystal has moments on Os, which has no U, and in our tests on such compounds the gap in r²SCAN+U+rVV10 was typically a third of HSE06's."], "on_the_method": {"known_error": "We have no test on magnets or on bands as narrow as its electrons' and holes', whose masses depend strongly on the functional and the U, and whose real carriers often hop as small polarons."}}, "run_times": {"this_property": ["r²SCAN+U+rVV10 single point with band energies, 6 runs (11 atoms, 120 k-points, spin-polarised): from 17 s (bands at 2 k-points) to 69 s (bands at 320 k-points) on 16 vCPUs, summing to 3.8 min.", "BoltzTraP2, band interpolation and Boltzmann transport (11 atoms, 8 bands, 588 irreducible k-points): 6 s on 4 vCPUs (AMD EPYC).", "Together these used 62 vCPU-minutes."]}}